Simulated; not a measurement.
{"formula": "Sr2Ni5B4", "space_group": "C2/m", "property": "orbital make-up of the electronic states", "method": {"name": "r²SCAN, with Löwdin's projections of the states", "program": "our DFT code", "known_error": "In our tests on 61 crystals, our DFT code and VASP agreed within 0.05 eV on a centre and 1 point on a share nine times in ten, but another choice of orbitals often changes a share by 10 to 60% of itself, and typically moves a centre by 0.1 eV, or by 0.3 for an early metal's d and 0.7 for a metal's p."}, "notes": ["Our DFT code projects the states on free atoms' orbitals, made orthogonal by Löwdin's method, and our own script averages over energy, so counts and shares are approximate.", "A shell's centre is the mean energy of the middle 80% of its filled states, over all its element's atoms, and its marks are the means around their 10% and 90% points. Its count includes its share of the bonds, so a formally empty shell has one too.", "Energies are from the Fermi level, and states are counted down to −12 eV, or −17 for B 2p. A shell may have gaps between its marks, so its centre is a mean and needn't be a level. Weight in a distant band can pull a mark far out, and the centre too.", "Densities of states are of both spins, and are converged to about 5%, except beside narrow peaks and in dips. Those at the Fermi level are averaged over about 0.1 eV, so beside a steep edge they take in its tail.", "The rest of the states lies in shells that aren't named, such as most elements' outer s, or in no orbital, as between the atoms. Most metals' empty p shells aren't projected on, so their neighbours' counts and shares take in part of that weight.", "The empty d shell of Sr is projected on for the shares, and not for the counts.", "The d shell of Sr is wide enough to take in part of the neighbours' states, so its weight at the Fermi level can be too high."], "values": {"filled_shells": {"Ni 3d": {"electrons_per_atom": 8.9, "centre_eV": -1.95, "lower_mark_eV": -3.7, "upper_mark_eV": -0.8}, "B 2p": {"electrons_per_atom": 2.8, "centre_eV": -4.12, "lower_mark_eV": -8.0, "upper_mark_eV": -1.0}}, "states_at_the_fermi_level_per_eV_per_atom": 0.38, "mean_states_per_eV_per_atom_in_ranges_from_the_fermi_level": {"−1.5 to 0 eV": 1.15, "−0.3 to 0 eV": 0.43, "0 to 0.3 eV": 0.38, "0 to 1.5 eV": 0.34}, "shares_at_the_fermi_level_percent": {"Ni 3d": 60, "B 2p": 24, "Sr 4d": 9, "the rest": 7}, "states_at_the_fermi_level_per_eV_per_atom_of_its_element": {"Sr 4d": 0.18, "Ni 3d": 0.51, "B 2p": 0.26}}, "structure": {"cell": {"a": 9.792, "b": 5.078, "c": 6.858, "beta": 125.03}, "sites": [["Sr", "4i", 0.2807, 0, 0.8705], ["Ni", "2a", 0, 0, 0], ["Ni", "8j", 0.0821, 0.2453, 0.3842], ["B", "4i", 0.2199, 0, 0.333], ["B", "4i", 0.4048, 0, 0.3704]], "relaxed_in": "r²SCAN", "starting_structure": "a calculated one from the Alexandria database"}, "ground_state": {"method": "r²SCAN", "program": "our DFT code", "energy_above_hull_meV_per_atom": 84, "magnetic_order": "none"}, "notes_on_the_results": {"notes": ["Within 1.5 eV of the Fermi level the density of states, per eV and atom and averaged over about 0.1 eV, is highest (2.05) at −1.35 eV. It stays above half of that from −2.73 to −0.78 eV, which reaches beyond those 1.5 eV. Within 1.5 eV of the Fermi level it is lowest (0.25) at +0.40 eV."]}, "run_times": {"this_property": ["Our DFT code, r²SCAN single point with density of states, 2 runs (11 atoms, 8×8×8 k-mesh, 15×15×15 k-mesh for the density of states): 43 to 54 s each on 16 vCPUs (AMD EPYC).", "Of these, the runs added for the analysis of the shells (methods run: r²SCAN) used 11 vCPU-minutes.", "Of these, the runs added for the analysis of the Fermi level (methods run: r²SCAN) used 14 vCPU-minutes.", "A calculation may also rest on runs that weren't added for it."]}}